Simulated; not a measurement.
{"formula": "Y4Ni2Ru", "space_group": "C2/m", "property": "plasma frequency and Fermi velocity", "method": {"name": "r²SCAN", "program": "The DFT code and BoltzTraP2 26.3.1", "known_error": "In our tests on 28 metals, its plasma frequencies missed the measured ones by 13% in the median and were mostly too high, most of all in the magnets Fe and FeSn, at 1.7 and 2.6 times the measured."}, "notes": ["BoltzTraP2 interpolated the bands from 946 irreducible k-points. The sums over the Fermi surface are at 300 K, without spin–orbit coupling. The plasma frequency is Drude's, unscreened. All electrons are taken to have one mean free path λ, which isn't calculated. Correlations that make electrons heavier are left out."], "structure": {"cell": {"a": 10.739, "b": 4.237, "c": 8.496, "beta": 125.87}, "sites": [["Y", "4i", 0.082, 0, 0.3702], ["Y", "4i", 0.3094, 0, 0.9047], ["Ni", "4i", 0.3659, 0, 0.3623], ["Ru", "2a", 0, 0, 0]], "relaxed_in": "r²SCAN", "starting_structure": "a calculated one from the Alexandria database"}, "values": {"plasma_frequency_eV": 3.26, "rms_fermi_velocity_1e5_m_per_s": 3.66, "resistivity_times_mean_free_path_1e-16_ohm_m2": 17.9, "lowest_plasma_frequency_eV": 2.61, "highest_plasma_frequency_eV": 3.95, "resistivity_times_mean_free_path_along_best_axis_1e-16_ohm_m2": 13.1, "resistivity_times_mean_free_path_along_worst_axis_1e-16_ohm_m2": 25.5}, "ground_state": {"method": "r²SCAN", "program": "dft", "energy_above_hull_meV_per_atom": 91, "magnetic_order": "none"}, "notes_on_the_results": {"notes": ["The plasma frequency is 3.95 eV along b, 3.08 normal to the ab plane and 2.61 along a, with a root mean square of 3.26. On their own k-mesh, these sums have 0.68 states per eV and atom at the Fermi level.", "The resistivity times λ is 13.1 × 10⁻¹⁶ Ω m² along b, 19.3 at 7° from the normal to the ab plane and 25.5 at 7° from a, with a harmonic mean of 17.9."]}, "run_times": {"this_property": ["r²SCAN single point with band energies, 5 runs (7 atoms, 300 k-points): from 9 s (bands at 152 k-points) to 19 s (bands at 946 k-points) on 16 vCPUs, summing to 66 s.", "BoltzTraP2, band interpolation and Boltzmann transport, 3 runs (7 atoms, 5 bands): from 4 s (384 irreducible k-points) to 5 s (946 irreducible k-points) on 4 vCPUs (Intel Xeon), summing to 14 s.", "Together these used 19 vCPU-minutes."]}}